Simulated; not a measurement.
{"property": "hyperfine couplings of a paramagnetic defect, as ESR and ENDOR would see them", "host": "silicon", "formula": "Si", "defect": "a vacancy of Si next to an interstitial F", "symbol": "v_Si–F_i", "charge": 0, "spin_S": "1/2", "method": "Every coupling is calculated by DFT, and not measured, in the plane-wave PAW program VASP 6.6.1 (a patched build), with the tensors as in Szász, Hornos, Marsman and Gali (Phys. Rev. B 88, 075202). Each is under its method's name: the screened hybrid HSE06; DD-PBE0, an unscreened hybrid with a share of 1/ε∞ = 0.089 of exact exchange (with ε∞ from HSE06 in our DFT code); the meta-GGA r²SCAN; or the GGA PBEsol. With less exact exchange a trapped carrier tends to spread further. The cell has 216 sites, on r²SCAN's lattice from our DFT code, with the Γ point alone, a cutoff of 400 eV and the PAW files F and Si_GW. The starting structure and the spin came from an earlier search over sites, shapes and spins, in r²SCAN and HSE06 in our DFT code. HSE06 relaxed it at that spin, aiming at forces under 0.05 eV/Å. Each method was then made self-consistent at that one structure and spin, from HSE06's orbitals. To show the one k-point's error, which is probably smaller in the hybrids, PBEsol was also run on a 2×2×2 Monkhorst–Pack mesh. The contact term includes VASP's perturbative term for the core's polarisation at F, which VASP finds with a GGA's potential in every method. It leaves out the frozen core's polarisation at Si. The calculation is scalar-relativistic, with no spin–orbit coupling, and so has no g shift and no orbital term. It has no vibrations either. Nuclear spins, moments and abundances are from EasySpin's table, after Stone (IAEA INDC(NDS)-0658 and 0650).", "lab_check": "For nuclei other than transition-metal guests' own, the method passed its check against 73 measured couplings of 45 centres: HSE06's median error in a coupling's size was 7%, with 65 within 30%. DD-PBE0's was 7%, r²SCAN's 10% and PBEsol's 19%. HSE06's median error in 16 measured quadrupole couplings' sizes was 8%, and 58 of 71 centres had the point group of their source's model. Signs weren't checked, and many of the measured values were read from abstracts or from others' tables. Another 8 measured centres have no finished calculation.", "known_error": "In tests in HSE06 on a few centres, the largest coupling of the atom with the most spin changed by up to 7% in a cell twice as large (5 centres, in SiC, AlN, Si₃N₄ and HfO₂), by up to 3% with a higher cutoff and finer grids (9 centres), and by under 1% when relaxed further (10). In the first two of those tests, weaker couplings changed by up to 11% and 6%. All of those were at the Γ point. For five more centres in smaller cells of InGaZnO₄, In₂O₃ and ZnO, three of them at a mean-value point, the higher cutoff and finer grids changed none by over 4%. In narrower gaps the spin reaches further, and the errors are larger: for Se⁺ in Si, in PBEsol, 512 sites on a mesh changed the nearest Si's coupling by about 20%, and a weaker one by over a factor of two. Each PAW file was tested on a few small radicals or free ions, against all-electron X2C in PySCF in the same functional, with the coupling's operator by our own code. Each isotope below has VASP's error in a for the worst test with s-like spin, and for the worst with pure p or d spin, whose a comes from polarisation alone, where there was such a test. Those errors are percentages of the all-electron HSE06 value, and a positive one lies on the side away from zero. With p or d spin, much of r²SCAN's and PBEsol's difference from HSE06 in a is this error in the core's treatment, so b and the atoms' spins compare the functionals more fairly. The field gradients weren't tested in that way. Quadrupole couplings of B, Zn, Ga, Ge and In may be somewhat off. Searching 61 defects again, with three times the random moves, found a lower state at 7 of their 183 stable charges (4%).", "definitions": "Couplings are for H = S·A·I, with the state's whole spin S, and include the sign of the isotope's magnetic moment. The isotropic part a is the contact term. The axial part b is half of the dipolar principal value of largest size, so an axial tensor has a + 2b along its axis and a − b across it. At g = 2, 28.0 MHz splits a line by 1 mT. Vzz is the electric field gradient's principal value of largest size, and η is |Vxx − Vyy|/|Vzz|. In the methods other than HSE06, b and Vzz are from the principal values whose axes lie nearest to HSE06's. An atom's spin is the net spin, in electrons, of all the space that is nearer to it than to any other atom, so a vacancy's is shared among its neighbours. The parts by angular momentum are those within its PAW sphere, which misses much of a diffuse orbital and can take in some of a neighbour's. Places are in Å from the defect's middle. They and the axes are in the Cartesian frame of the primitive cell below. A small v is a vacancy.", "structure_in_HSE06": {"in_words": "One F lies between the sites, with 1 Si at 1.64 Å. A 4-fold site of Si is empty, 1.07 Å from the F.", "atoms_as_element_x_y_z_spin": ["F 0.25 0.25 0.40 0.04", "Si 1.27 1.27 1.19 0.00", "Si 0.79 -1.35 -1.84 0.02", "Si -1.35 0.79 -1.84 0.02", "Si -1.73 -1.73 1.03 0.55", "Si -0.23 2.55 2.43 0.00", "Si 2.55 -0.23 2.43 0.00", "Si 2.50 2.50 -0.38 0.00"]}, "spin_on_all_atoms_by_element": {"HSE06": {"F": 0.04, "Si": 0.96}, "DD-PBE0": {"F": 0.04, "Si": 0.96}, "r²SCAN": {"F": 0.04, "Si": 0.96}, "PBEsol": {"F": 0.03, "Si": 0.97}, "PBEsol on the mesh": {"F": 0.04, "Si": 0.96}}, "isotopes": {"¹⁹F": {"I": "1/2", "γ/2π_MHz/T": 40.078, "natural_abundance_percent": 100.0, "tests_on_radicals": {"with s-like spin": {"all_electron_a_in_HSE06_MHz": 999, "VASP's_error_percent": {"HSE06": -1, "r²SCAN": 7, "PBEsol": 0}}, "with pure p spin": {"all_electron_a_in_HSE06_MHz": 153, "VASP's_error_percent": {"HSE06": 32, "r²SCAN": 205, "PBEsol": 59}}, "VASP's_error_in_b_in_HSE06_percent": 1}}, "²⁹Si": {"I": "1/2", "γ/2π_MHz/T": -8.465, "natural_abundance_percent": 4.6832, "tests_on_radicals": {"with s-like spin": {"all_electron_a_in_HSE06_MHz": -416, "VASP's_error_percent": {"HSE06": 1, "r²SCAN": -5, "PBEsol": 2}}, "with pure p spin": {"all_electron_a_in_HSE06_MHz": -145, "VASP's_error_percent": {"HSE06": 3, "r²SCAN": -15, "PBEsol": 8}}, "VASP's_error_in_b_in_HSE06_percent": -1}}}, "about_the_shells": "No symmetry was imposed on the runs. The approximate point group has those of the crystal's operations that keep the nearby atoms within 0.07 Å (0.2 Å in a flexible network, if its bonds match), and the main spins and their couplings within 15%, in HSE06 or on a mesh if one was run. Spins and tensors are averaged over it, since the supercell and its k-point often have less symmetry than the defect. Where they split like nuclei by more than that, the group found is too low. A shell is the nuclei of one element that lie about as far from the defect's middle and whose principal values match within about 5% of the largest, by symmetry or by chance. Its values are their mean, and its place, neighbours and axis are those of one of them. Only the defect's own atoms, those with the most spin and the most strongly coupled are given, and none that lies nearly as close to the defect's image in the next cell. The values are for one frozen structure, whose spin can be gathered on fewer atoms than ESR finds. A real centre that hops or tunnels between like distortions shows their average, and one on another of the host's sites may differ.", "approximate_point_group": "Cs", "shells": [{"nucleus": "¹⁹F", "count": 1, "role": "the defect's own", "place_Å": "0.25 0.25 0.40", "from_the_nearest_atom_with_the_most_spin_Å": 2.88, "neighbours": "1 Si at 1.64 Å", "spin_on_each_atom": {"HSE06": 0.04, "DD-PBE0": 0.037, "r²SCAN": 0.038, "PBEsol": 0.03, "PBEsol on the mesh": 0.036}, "spin_in_its_sphere_in_HSE06": {"s": 0.001, "p": 0.008}, "isotropic_a_MHz": {"HSE06": 129, "r²SCAN": 146, "PBEsol": 83.1, "PBEsol on the mesh": 112}, "core's_part_of_a_in_HSE06_MHz": -10.6, "axial_b_MHz": {"PBEsol": 10.7, "PBEsol on the mesh": 16.8}, "principal_values_in_HSE06_MHz": [165, 113, 110], "axis_of_b_in_HSE06": "0.61 0.61 -0.50"}, {"nucleus": "²⁹Si", "count": 1, "role": "the one with the most spin in HSE06", "place_Å": "-1.73 -1.73 1.03", "neighbours": "3 Si at 2.32 to 2.33 Å", "spin_on_each_atom": {"HSE06": 0.554, "DD-PBE0": 0.503, "r²SCAN": 0.542, "PBEsol": 0.4, "PBEsol on the mesh": 0.45}, "spin_in_its_sphere_in_HSE06": {"s": 0.034, "p": 0.196, "d": -0.002}, "isotropic_a_MHz": {"HSE06": -281, "DD-PBE0": -241, "r²SCAN": -314, "PBEsol": -196, "PBEsol on the mesh": -226}, "axial_b_MHz": {"HSE06": -62.4, "DD-PBE0": -57.4, "r²SCAN": -61.4, "PBEsol": -45.5, "PBEsol on the mesh": -51.1}, "principal_values_in_HSE06_MHz": [-406, -220, -219], "axis_of_b_in_HSE06": "-0.57 -0.57 0.59"}, {"nucleus": "²⁹Si", "count": 1, "place_Å": "-4.36 -4.36 0.96", "from_the_nearest_atom_with_the_most_spin_Å": 3.72, "neighbours": "4 Si at 2.35 to 2.36 Å", "spin_on_each_atom": {"HSE06": 0.04, "DD-PBE0": 0.04, "r²SCAN": 0.039, "PBEsol": 0.037, "PBEsol on the mesh": 0.041}, "spin_in_its_sphere_in_HSE06": {"s": 0.004, "p": 0.012, "d": 0.002}, "isotropic_a_MHz": {"HSE06": -38.1, "DD-PBE0": -35.0, "r²SCAN": -39.1, "PBEsol": -29.1, "PBEsol on the mesh": -34.1}, "axial_b_MHz": {"HSE06": -4.52, "DD-PBE0": -4.38, "r²SCAN": -4.49, "PBEsol": -3.83, "PBEsol on the mesh": -4.3}, "principal_values_in_HSE06_MHz": [-47.1, -34.3, -32.8], "axis_of_b_in_HSE06": "-0.52 -0.52 0.67"}, {"nucleus": "²⁹Si", "count": 2, "place_Å": "-1.62 -4.34 3.70", "from_the_nearest_atom_with_the_most_spin_Å": 3.74, "neighbours": "4 Si at 2.35 to 2.36 Å", "spin_on_each_atom": {"HSE06": 0.033, "DD-PBE0": 0.033, "r²SCAN": 0.033, "PBEsol": 0.031, "PBEsol on the mesh": 0.035}, "spin_in_its_sphere_in_HSE06": {"s": 0.004, "p": 0.01, "d": 0.002}, "isotropic_a_MHz": {"HSE06": -32.5, "DD-PBE0": -30.2, "r²SCAN": -33.8, "PBEsol": -26.3, "PBEsol on the mesh": -30.3}, "axial_b_MHz": {"HSE06": -3.8, "DD-PBE0": -3.68, "r²SCAN": -3.79, "PBEsol": -3.15, "PBEsol on the mesh": -3.53}, "principal_values_in_HSE06_MHz": [-40.1, -29.3, -28.0], "axis_of_b_in_HSE06": "0.65 0.55 -0.53"}, {"nucleus": "²⁹Si", "count": 2, "place_Å": "0.79 -1.35 -1.84", "from_the_nearest_atom_with_the_most_spin_Å": 3.84, "neighbours": "3 Si at 2.35 to 2.48 Å", "spin_on_each_atom": {"HSE06": 0.02, "DD-PBE0": 0.022, "r²SCAN": 0.019, "PBEsol": 0.026, "PBEsol on the mesh": 0.026}, "spin_in_its_sphere_in_HSE06": {"s": 0.003, "p": 0.003, "d": 0.002}, "isotropic_a_MHz": {"HSE06": -30.2, "DD-PBE0": -33.3, "r²SCAN": -35.6, "PBEsol": -39.0, "PBEsol on the mesh": -40.9}, "axial_b_MHz": {"HSE06": -1.47, "DD-PBE0": -1.61, "r²SCAN": -1.53, "PBEsol": -1.92, "PBEsol on the mesh": -1.53}, "principal_values_in_HSE06_MHz": [-33.2, -29.3, -28.2], "axis_of_b_in_HSE06": "0.70 -0.59 -0.40"}, {"nucleus": "²⁹Si", "count": 1, "place_Å": "-5.72 -5.72 -0.40", "from_the_nearest_atom_with_the_most_spin_Å": 5.82, "neighbours": "4 Si at 2.35 to 2.36 Å", "spin_on_each_atom": {"HSE06": 0.019, "DD-PBE0": 0.019, "r²SCAN": 0.019, "PBEsol": 0.018, "PBEsol on the mesh": 0.02}, "spin_in_its_sphere_in_HSE06": {"s": 0.002, "p": 0.006, "d": 0.001}, "isotropic_a_MHz": {"HSE06": -20.3, "DD-PBE0": -21.2, "r²SCAN": -21.7, "PBEsol": -23.4, "PBEsol on the mesh": -20.7}, "axial_b_MHz": {"HSE06": -2.11, "DD-PBE0": -2.03, "r²SCAN": -2.06, "PBEsol": -1.69, "PBEsol on the mesh": -2.09}, "principal_values_in_HSE06_MHz": [-24.5, -18.4, -17.9], "axis_of_b_in_HSE06": "0.57 0.57 0.59"}, {"nucleus": "²⁹Si", "count": 2, "place_Å": "-5.71 -0.26 5.05", "from_the_nearest_atom_with_the_most_spin_Å": 5.85, "neighbours": "4 Si at 2.36 Å", "spin_on_each_atom": {"HSE06": 0.017, "DD-PBE0": 0.018, "r²SCAN": 0.018, "PBEsol": 0.018, "PBEsol on the mesh": 0.018}, "spin_in_its_sphere_in_HSE06": {"s": 0.002, "p": 0.006}, "isotropic_a_MHz": {"HSE06": -16.7, "DD-PBE0": -17.4, "r²SCAN": -18.5, "PBEsol": -19.8, "PBEsol on the mesh": -21.0}, "axial_b_MHz": {"HSE06": -2.1, "DD-PBE0": -2.14, "r²SCAN": -2.16, "PBEsol": -2.03, "PBEsol on the mesh": -1.93}, "principal_values_in_HSE06_MHz": [-20.9, -14.8, -14.3], "axis_of_b_in_HSE06": "0.60 -0.53 -0.60"}, {"nucleus": "²⁹Si", "count": 2, "place_Å": "2.41 -0.22 -3.13", "from_the_nearest_atom_with_the_most_spin_Å": 6.06, "neighbours": "4 Si at 2.34 to 2.37 Å", "spin_on_each_atom": {"HSE06": 0.016, "DD-PBE0": 0.017, "r²SCAN": 0.017, "PBEsol": 0.018, "PBEsol on the mesh": 0.017}, "spin_in_its_sphere_in_HSE06": {"s": 0.002, "p": 0.007}, "isotropic_a_MHz": {"PBEsol": -12.9, "PBEsol on the mesh": -20.0}, "axial_b_MHz": {"HSE06": -2.15, "DD-PBE0": -2.32, "r²SCAN": -2.3, "PBEsol": -2.56, "PBEsol on the mesh": -2.02}, "principal_values_in_HSE06_MHz": [-18.1, -11.7, -11.6], "axis_of_b_in_HSE06": "0.63 0.45 -0.63"}], "agreement_between_methods": {"about": "Each is against HSE06. The overlap is 1 − Σ|s − s′|/Σ(|s| + |s′|) over all atoms, and is 1 where their spins are the same. The counts and the mean are over the shells above that have a principal value of 5 MHz or more in HSE06, and the mean is of the changes' sizes, in the principal value whose axis lies nearest to that of HSE06's largest.", "DD-PBE0": {"overlap_of_the_atoms'_spins": 0.95, "shells_with_the_same_sign_of_a": "8 of 8", "same_strongest_shell": true, "mean_change_in_the_largest_principal_value_percent": 7}, "r²SCAN": {"overlap_of_the_atoms'_spins": 0.97, "shells_with_the_same_sign_of_a": "8 of 8", "same_strongest_shell": true, "mean_change_in_the_largest_principal_value_percent": 8}, "PBEsol": {"overlap_of_the_atoms'_spins": 0.83, "shells_with_the_same_sign_of_a": "8 of 8", "same_strongest_shell": true, "mean_change_in_the_largest_principal_value_percent": 20}}, "host_crystal": {"space_group": "Fd-3m", "primitive_cell_Å": ["0.0000 2.7221 -2.7221", "-2.7221 -2.7221 0.0000", "0.0000 2.7221 2.7221"], "supercell_matrix": [[-3, -6, -3], [-3, 0, 3], [-3, 0, -3]], "nearest_image_Å": 16.3}, "run_times": ["a rough start in PBEsol or PBEsol+U, an HSE06 relaxation, and the couplings in HSE06 and then in the three other methods, and in PBEsol on a mesh, in VASP (216 atoms): 5,982 s on 32 vCPUs (AMD EPYC)."]}